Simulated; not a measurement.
{"formula": "SrMgAg2", "space_group": "R-3m", "property": "relaxed structure and formation energy", "method": {"name": "r²SCAN", "program": "dft", "known_error": "On alloys and other crystals with few anions or none in our tests, it missed measured formation enthalpies by 0.05 eV per atom and volumes by 1.5% on average. Its competing phases and elements may have used any of our builds. Put on one zero, their energies agreed within 0.13 meV per atom in nine of ten, but about one magnetic run in fifty ended in another state."}, "notes": ["A learned potential took the relaxation's first steps, and DFT finished it. No distortion of lower symmetry was looked for, except any that an order of spins or orbitals brings, so the crystal may be unstable against one.", "The hull is built from a list of measured and predicted phases of these elements, in the same method. Most of those were relaxed by a learned potential and then loosely by DFT, which in a few left the potential's cell as it was.", "In our tests the cohesive energies of 22 transition metals missed by 0.4 eV per atom on average, and a compound carries its elements' errors in proportion.", "The states at the Fermi level are averaged over about 0.1 eV.", "The formation energy is relative to fcc Sr (ferromagnetic in r²SCAN, unlike the real metal; the moments lower that metal by about 8 meV per Sr atom), hcp Mg and fcc Ag."], "values": {"formation_energy_eV_per_atom": -0.235, "energy_above_hull_meV_per_atom": 15, "cohesive_energy_eV_per_atom": 2.55, "band_gap_eV": 0.0, "states_at_fermi_level_per_eV_per_atom": 0.45, "unenhanced_sommerfeld_coefficient_mJ_per_K2_per_mol_of_atoms": 1.06, "density_g_per_cm3": 5.19, "volume_Å3_per_atom": 26.23, "magnetic_order": "none", "dimensions_of_bonding": 3, "is_polar": false, "nearest_neighbours_Å": {"Mg–Ag": 2.8, "Sr–Ag": 3.21}, "neighbours": {"Sr": "8 Ag (2 at 3.21 and 6 at 3.48 Å) and 6 Mg at 3.84 Å", "Mg": "6 Ag at 2.80 Å and 6 Sr at 3.84 Å [distorted icosahedron]", "Ag": "3 Mg at 2.80 Å, 3 Ag at 2.95 Å and 4 Sr (1 at 3.21 and 3 at 3.48 Å)"}, "lowest_mixture_of_other_formulas": [{"formula": "MgAg", "space_group": "Pm-3m", "share_of_atoms": 0.5, "formation_energy_eV_per_atom": -0.211, "structure_is_from": "the Materials Project"}, {"formula": "SrAg", "space_group": "Pnma", "share_of_atoms": 0.5, "formation_energy_eV_per_atom": -0.289, "structure_is_from": "the Materials Project"}], "energy_above_that_mixture_meV_per_atom": 15}, "structure": {"cell": {"a": 4.758, "c": 16.058}, "sites": [["Sr", "3a", 0, 0, 0], ["Mg", "3b", 0, 0, 0.5], ["Ag", "6c", 0, 0, 0.2001]], "relaxed_in": "r²SCAN", "before_relaxation": {"source": "a calculated one from the Alexandria database", "space_group": "R-3m", "cell": {"a": 4.8, "c": 15.943}, "sites": [["Sr", "3a", 0, 0, 0], ["Mg", "3b", 0, 0, 0.5], ["Ag", "6c", 0, 0, 0.2036]]}}, "notes_on_the_results": {"notes": ["Another structure of this formula, one from Alexandria in space group P6_3/mmc, lies 2 meV per atom above the crystal, which counts as a tie, and has nearly the same volume.", "No lower state came from starting with parallel spins."]}, "run_times": {"relaxation_and_ground_state": ["The learned potential PET-MAD, first guess at the structure, which DFT may not use (4 atoms): 14 s on 4 vCPUs (AMD EPYC).", "r²SCAN single point, 4 runs (4 atoms): from 8 s (108 k-points, spin-polarised) to 15 s (320 k-points, spin-polarised, light settings) on 4 vCPUs (Intel Xeon), summing to 41 s.", "r²SCAN relaxation (4 atoms, 432 k-points, 4 steps): 15 s on 4 vCPUs (Intel Xeon).", "r²SCAN relaxation (4 atoms, 1,960 k-points, 5 steps): 14 s on 16 vCPUs (Intel Xeon).", "r²SCAN single point with band energies (4 atoms, 448 k-points, bands at 196 k-points): 18 s on 4 vCPUs (Intel Xeon).", "Together these used 9.6 vCPU-minutes."]}}